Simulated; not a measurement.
{"series": "Reduction of Mo(V) with 1 × L, at a net charge of 0, to Mo(IV), with no proton", "what_changes": "the ligand L", "about": "These values are gathered from the members' own records, and the series may have further members that aren't given here. A pair of members is compared in the methods that have both. The methods disagree on it if two put it in opposite orders, each by more than any stated margin, and it's otherwise too close to tell if one is within that margin. Signs are counted likewise. A percentage is null where the mean size is within the margin. Agreement between methods doesn't show that they're right.", "quantities": [{"quantity": "standard potential against the hydrogen electrode, in V, with 12 outer waters", "methods_and_checks": ["Single points in def2-TZVPD and SMD water, with any CCSD(T) in a local approximation (DLPNO) and near its basis limit, on B3LYP-D4's structures and vibrations of the lowest forms that a learned potential proposed, at 25 °C. Any CCSD(T) has ωB97M-V's outer waters. All methods share their arrangements, which scatter by about 6 kJ/mol a solute, so small differences between members may be chance. Against 76 potentials that were measured, or follow from measured constants, ωB97M-V's values with 12 outer waters were 0.20 V off on average (34% of their mean size), with a mean error of +0.12. The other methods' average misses were: PBE0-D3(BJ) 0.19, r²SCAN-D4 0.31, CCSD(T) 0.08 (on 12). Between like-charged cases that differ only in the ion or the ligand, the 104 changes were off by 35% of their measured mean size, and 96% of the 83 of 0.2 V or more had the right sign. Within one oxidation state, the 46 changes were off by 14% of their measured mean size, and 100% of the 35 of 0.2 V or more had the right sign. The check of ωB97M-V, whose marks were 0.3 V, 50% and 85%, was passed."], "members": [{"member": "chloride", "note": "[MoOCl(OH)₂(H₂O)₂] + e⁻ ⇌ [MoCl(OH)₄(H₂O)]⁻.", "ωB97M-V": -0.36, "PBE0-D3(BJ)": -0.41, "r²SCAN-D4": -0.62}, {"member": "fluoride", "note": "[MoOF(OH)₂(H₂O)₂] + e⁻ ⇌ [MoF(OH)₄(H₂O)]⁻.", "ωB97M-V": -0.64, "PBE0-D3(BJ)": -0.68, "r²SCAN-D4": -0.92}], "agreement": {"margin": 0.05, "all methods": {"on_each_member's_sign": {"agree": 2, "disagree": 0}, "on_each_pair's_order": {"agree": 1, "disagree": 0}}, "PBE0-D3(BJ) against ωB97M-V": {"on_each_member's_sign": {"agree": 2, "disagree": 0}, "on_each_pair's_order": {"agree": 1, "disagree": 0}, "mean_difference": -0.045, "mean_absolute_difference_as_percent_of_the_mean_size": 9.0, "mean_absolute_difference_in_changes_between_members_as_percent_of_their_mean_size": 3.6}, "r²SCAN-D4 against ωB97M-V": {"on_each_member's_sign": {"agree": 2, "disagree": 0}, "on_each_pair's_order": {"agree": 1, "disagree": 0}, "mean_difference": -0.27, "mean_absolute_difference_as_percent_of_the_mean_size": 54.0, "mean_absolute_difference_in_changes_between_members_as_percent_of_their_mean_size": 7.1}}}, {"quantity": "standard potential against the hydrogen electrode, in V, with no outer waters", "methods_and_checks": ["Single points in def2-TZVPD and SMD water, with any CCSD(T) in a local approximation (DLPNO) and near its basis limit, on B3LYP-D4's structures and vibrations of the lowest forms that a learned potential proposed, at 25 °C. Each species' form was chosen by ωB97M-V, allowing for outer waters, and so needn't be its lowest without them, or in another method. Against 76 potentials that were measured, or follow from measured constants, ωB97M-V's values with no outer waters were 0.47 V off on average (83% of their mean size), with a mean error of +0.43. The other methods' average misses were: PBE0-D3(BJ) 0.36, r²SCAN-D4 0.27, LC-ωPBE-D3(BJ) 0.44, CCSD(T) 0.29 (on 12). Between like-charged cases that differ only in the ion or the ligand, the 104 changes were off by 29% of their measured mean size, and 99% of the 83 of 0.2 V or more had the right sign. Within one oxidation state, the 46 changes were off by 18% of their measured mean size, and 100% of the 35 of 0.2 V or more had the right sign. The check of ωB97M-V, whose marks were 0.3 V, 50% and 85%, was missed."], "members": [{"member": "chloride", "note": "[MoOCl(OH)₂(H₂O)₂] + e⁻ ⇌ [MoCl(OH)₄(H₂O)]⁻.", "ωB97M-V": -0.39, "PBE0-D3(BJ)": -0.64, "r²SCAN-D4": -0.83, "LC-ωPBE-D3(BJ)": -0.5}, {"member": "fluoride", "note": "[MoOF(OH)₂(H₂O)₂] + e⁻ ⇌ [MoF(OH)₄(H₂O)]⁻.", "ωB97M-V": -0.6, "PBE0-D3(BJ)": -0.85, "r²SCAN-D4": -1.06, "LC-ωPBE-D3(BJ)": -0.71}], "agreement": {"margin": 0.05, "all methods": {"on_each_member's_sign": {"agree": 2, "disagree": 0}, "on_each_pair's_order": {"agree": 1, "disagree": 0}}, "PBE0-D3(BJ) against ωB97M-V": {"on_each_member's_sign": {"agree": 2, "disagree": 0}, "on_each_pair's_order": {"agree": 1, "disagree": 0}, "mean_difference": -0.25, "mean_absolute_difference_as_percent_of_the_mean_size": 50.5, "mean_absolute_difference_in_changes_between_members_as_percent_of_their_mean_size": 0.0}, "r²SCAN-D4 against ωB97M-V": {"on_each_member's_sign": {"agree": 2, "disagree": 0}, "on_each_pair's_order": {"agree": 1, "disagree": 0}, "mean_difference": -0.45, "mean_absolute_difference_as_percent_of_the_mean_size": 90.9, "mean_absolute_difference_in_changes_between_members_as_percent_of_their_mean_size": 9.5}, "LC-ωPBE-D3(BJ) against ωB97M-V": {"on_each_member's_sign": {"agree": 2, "disagree": 0}, "on_each_pair's_order": {"agree": 1, "disagree": 0}, "mean_difference": -0.11, "mean_absolute_difference_as_percent_of_the_mean_size": 22.2, "mean_absolute_difference_in_changes_between_members_as_percent_of_their_mean_size": 0.0}}}]}